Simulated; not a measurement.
{"subject": "Segregation of Re to the coincidence interface of Mo(110) with Ta-terminated WC-type TaN(0001)", "series": ["Guests at the coincidence interface of Mo(110) with Ta-terminated WC-type TaN(0001), in which the guest changes", "Re at the interfaces of Mo (bcc), in which the other material or the faces that meet changes"], "method": "Plane-wave PAW r²SCAN, at a cutoff of 510 eV, with no spin–orbit coupling, zero-point energy or entropy. The periodic cell has 188 sites and one guest for every 1.05 nm² of the interface, 7.7 Å from its images. Its size is fixed, and its second interface, whose atoms are held, is 13.5 Å away across the Mo. The learned potential PET-MAD proposed forms at the interface from 45 starts. r²SCAN relaxed 8 of those forms, mostly the likeliest to be lowest. The perfect crystal, in a cell of 128 sites, was searched likewise. The starts had the guest both on sites and in holes, and an atom that it replaces goes to the perfect crystal. A guest beside a vacancy wasn't tried, and a large one may lie lower there. Nor was it tried on the sites of the TaN or inside that, where it may lie lower. Relaxations ran to 0.015 eV/Å, looser than the program's default, on 3 k-points with a Gaussian smearing of 0.25 eV. Each energy is a single point on 23 k-points, at a smearing of 0.15 eV, with a search for lower electronic states, extrapolated to no smearing. In those the program solves a few k-points and interpolates to the rest, which isn't its default, and the search's trials take a coarser mesh. The other cells' meshes are about as dense. The other methods are such single points on r²SCAN's lowest structures, scaled to their own volume of Mo: PBEsol (480 eV, lengths × 0.9932) and RPBE (480 eV, lengths × 1.008). Neighbours are an element's atoms up to 1.25 times as far as its nearest. A segregation energy is a form's energy less that of the guest's lowest form in the perfect crystal, so a negative one means that the interface binds it. Whether the guest would dissolve or precipitate isn't tested.", "known_errors": "In our tests on 6 cases at interfaces, twice the area moved the lowest segregation energy by 0.04 eV on average (8% of the mean size, and at most 0.11 eV), and the change in the work of separation by 0.07 eV on average (8% of the mean size, and at most 0.18 eV). Harder searches on other potentials found a form over 0.05 eV lower, in the bulk or at the interface, in none of 20 random cases, and on the faces in 4 of 20. None of those tests had a compound wire or SiO2. ", "lab_check": "Too few measurements could be compared to pass or fail our segregation energies at interfaces. Against the only one, a loosely measured enthalpy at Al's interface with Al₂O₃, r²SCAN bound the guest too weakly, by 57% of the measured size.", "clean_interface": {"method": "r²SCAN", "surface_cells_of_wire_and_partner": [15, 14], "angle_between_their_shortest_lattice_vectors_deg": 0.4, "wire_strain_percent": 0, "partner_principal_strains_percent": [1.4, -0.7], "wire_thickness_A": 13.5, "partner_thickness_A": 11.0, "wire_atoms_in_a_full_layer": 15, "wire_atoms_added_at_the_interface": 0, "wires_outer_layers": [{"atoms": 15, "spacing_from_the_partners_first_layer_A": 2.37}], "pairs_across_the_interface": {"Mo-N": {"shortest_A": 3.87}, "Mo-Ta": {"shortest_A": 2.72, "within_3.89_A": {"pairs_per_nm2": 53.2, "mean_A": 3.09}}}, "work_of_separation_J_m2": 5.8, "work_of_parting_one_layer_within_the_wire_J_m2": 6.04, "found_by": "learned potentials' searches over translations and the number of the wire's atoms, with the lowest forms relaxed in r²SCAN. The orientation and termination were chosen, and the interface was kept sharp."}, "in_the_perfect_crystal": [{"form": "in place of Mo", "r²SCAN": {"site_without_the_guest": {"neighbours": "14 Mo at a mean 2.91 Å", "Voronoi_volume_A3": 15.6}, "guest_to_neighbours_A": {"Mo": [2.72, 2.72, 2.72, 2.73, 2.73, 2.73, 2.73, 2.73, 3.14, 3.14, 3.14, 3.14, 3.14, 3.14]}, "guest_Voronoi_volume_A3": 15.6, "largest_move_of_the_host_A": 0.01, "guest_Bader_charge_e": -0.83}}], "at_the_interface": [{"form": "in place of Mo, 1.2 Å from the plane", "such_places_per_nm2": 0.95, "r²SCAN": {"site_without_the_guest": {"neighbours": "10 Mo at a mean 2.88 Å and 3 Ta at a mean 2.98 Å", "Voronoi_volume_A3": 16.1}, "guest_to_neighbours_A": {"Mo": [2.65, 2.69, 2.69, 2.69, 2.73, 2.73, 3.11, 3.12, 3.14, 3.19], "Ta": [2.79, 3.03, 3.08]}, "guest_Voronoi_volume_A3": 16.0, "largest_move_of_the_host_A": 0.02, "guest_Bader_charge_e": -0.97, "segregation_energy_eV": -0.28}}, {"form": "in place of Mo, 1.2 Å from the plane", "such_places_per_nm2": 0.95, "r²SCAN": {"site_without_the_guest": {"neighbours": "10 Mo at a mean 2.89 Å and 3 Ta at a mean 2.99 Å", "Voronoi_volume_A3": 16.3}, "guest_to_neighbours_A": {"Mo": [2.66, 2.68, 2.68, 2.69, 2.74, 2.74, 3.12, 3.12, 3.16, 3.19], "Ta": [2.8, 3.0, 3.14]}, "guest_Voronoi_volume_A3": 16.1, "largest_move_of_the_host_A": 0.03, "guest_Bader_charge_e": -0.96, "segregation_energy_eV": -0.27}}, {"form": "in place of Mo, 1.2 Å from the plane", "such_places_per_nm2": 0.95, "r²SCAN": {"site_without_the_guest": {"neighbours": "10 Mo at a mean 2.88 Å and 3 Ta at a mean 2.96 Å", "Voronoi_volume_A3": 16.1}, "guest_to_neighbours_A": {"Mo": [2.67, 2.7, 2.7, 2.71, 2.71, 2.75, 3.11, 3.11, 3.14, 3.17], "Ta": [2.77, 2.92, 3.15]}, "guest_Voronoi_volume_A3": 16.0, "largest_move_of_the_host_A": 0.02, "guest_Bader_charge_e": -1.0, "segregation_energy_eV": -0.26}}, {"form": "in place of Mo, 1.2 Å from the plane", "such_places_per_nm2": 0.95, "r²SCAN": {"site_without_the_guest": {"neighbours": "10 Mo at a mean 2.91 Å and 3 Ta at a mean 3.00 Å", "Voronoi_volume_A3": 16.5}, "guest_to_neighbours_A": {"Mo": [2.69, 2.7, 2.7, 2.7, 2.75, 2.76, 3.13, 3.13, 3.18, 3.19], "Ta": [2.79, 2.9, 3.27]}, "guest_Voronoi_volume_A3": 16.3, "largest_move_of_the_host_A": 0.05, "guest_Bader_charge_e": -0.95, "segregation_energy_eV": -0.24}}, {"form": "in place of Mo, 1.2 Å from the plane", "such_places_per_nm2": 0.95, "r²SCAN": {"site_without_the_guest": {"neighbours": "10 Mo at a mean 2.90 Å and 3 Ta at a mean 2.98 Å", "Voronoi_volume_A3": 16.3}, "guest_to_neighbours_A": {"Mo": [2.67, 2.67, 2.68, 2.72, 2.73, 2.75, 3.12, 3.12, 3.18, 3.21], "Ta": [2.75, 3.05, 3.13]}, "guest_Voronoi_volume_A3": 16.1, "largest_move_of_the_host_A": 0.03, "guest_Bader_charge_e": -0.94, "segregation_energy_eV": -0.22}}, {"form": "in place of Mo, 1.2 Å from the plane", "such_places_per_nm2": 0.95, "r²SCAN": {"site_without_the_guest": {"neighbours": "10 Mo at a mean 2.89 Å and 3 Ta at a mean 2.96 Å", "Voronoi_volume_A3": 16.2}, "guest_to_neighbours_A": {"Mo": [2.66, 2.68, 2.7, 2.72, 2.75, 2.75, 3.11, 3.14, 3.14, 3.22], "Ta": [2.73, 2.99, 3.13]}, "guest_Voronoi_volume_A3": 16.0, "largest_move_of_the_host_A": 0.02, "guest_Bader_charge_e": -0.97, "segregation_energy_eV": -0.22}}, {"form": "in place of Mo, 1.2 Å from the plane (the roomiest site)", "such_places_per_nm2": 0.95, "r²SCAN": {"site_without_the_guest": {"neighbours": "10 Mo at a mean 2.92 Å and 4 Ta at a mean 3.14 Å", "Voronoi_volume_A3": 16.6}, "guest_to_neighbours_A": {"Mo": [2.7, 2.71, 2.72, 2.73, 2.75, 2.76, 3.14, 3.15, 3.18, 3.22], "Ta": [2.8, 2.83, 3.44, 3.48]}, "guest_Voronoi_volume_A3": 16.4, "largest_move_of_the_host_A": 0.04, "guest_Bader_charge_e": -0.96, "segregation_energy_eV": -0.21}}, {"form": "in place of Mo, 3.4 Å from the plane (the tightest site)", "such_places_per_nm2": 0.95, "r²SCAN": {"site_without_the_guest": {"neighbours": "14 Mo at a mean 2.91 Å", "Voronoi_volume_A3": 15.6}, "guest_to_neighbours_A": {"Mo": [2.67, 2.71, 2.72, 2.73, 2.73, 2.73, 2.74, 2.76, 3.12, 3.14, 3.14, 3.15, 3.15, 3.16]}, "guest_Voronoi_volume_A3": 15.5, "largest_move_of_the_host_A": 0.02, "guest_Bader_charge_e": -0.81, "segregation_energy_eV": -0.05}}], "lowest_form": {"segregation_energy_eV": {"r²SCAN": -0.28, "PBEsol": -0.27, "RPBE": -0.26}, "agreement": "The methods agree on the sign. In r²SCAN, PBEsol and RPBE the interface binds the guest. They span 0.02 eV, or 7% of the largest."}, "cohesion": {"method": "The cell is parted between its two materials by 13 Å of vacuum, with a dipole correction, and relaxed. The change in the work of separation is the guest's energy on the faces less that in its lowest form at the interface (Rice and Wang's measure), so a positive one strengthens it and a negative one embrittles it. This is ideal brittle parting, with no plasticity, and it matters only as far as the guest gathers there. r²SCAN relaxed 5 of the potential's forms on the faces. The two materials stay joined at the cell's second interface.", "lab_check": "This sort missed its lab check, of the sign of a guest's effect on adhesion. With the guest in the lowest form that counted on either face, r²SCAN (in some cases r²SCAN+rVV10) had the right sign in 12 of 13 cases where it lowers a measured adhesion, and in 6 of 11 where it raises one (3 of 11 before we found values on oxides' faces unsound, and stopped counting them). With the guest kept on the wire's face those were 9 of 13 and 9 of 11. Most of the measurements are loose, and a bare face can be far more reactive than a real one.", "doubts": ["Some of these results are doubtful; see the notes after them."], "with_the_guest_on_the_face_of_the_wire": {"form": "in place of Mo, in the outermost plane of the face of Mo", "r²SCAN": {"site_without_the_guest": {"neighbours": "10 Mo at a mean 2.87 Å"}, "guest_to_neighbours_A": {"Mo": [2.59, 2.6, 2.7, 2.71, 2.71, 2.72, 3.03, 3.03, 3.13, 3.13]}, "largest_move_of_the_host_A": 0.03, "guest_Bader_charge_e": -0.74, "change_in_work_function_eV": 0.02, "segregation_energy_eV": -0.01}, "change_in_work_of_separation_eV_per_guest": {"r²SCAN": 0.27, "PBEsol": 0.27, "RPBE": 0.24}, "at_this_coverage": {"r²SCAN": {"J_m2": 0.04, "percent_of_the_clean_work": 0.7}}, "agreement": "The methods agree on the sign. In r²SCAN, PBEsol and RPBE it raises the work of separation of the interface. They span 0.03 eV, or 11% of the largest."}, "with_the_guest_on_the_face_of_the_other_material": {"form": "added, 1.8 Å beyond the outermost plane of the face of TaN", "r²SCAN": {"guest_to_neighbours_A": {"Ta": [2.5, 2.51, 2.53]}, "largest_move_of_the_host_A": 0.05, "guest_Bader_charge_e": -1.02, "change_in_work_function_eV": -0.5, "segregation_energy_eV": 0.67}, "change_in_work_of_separation_eV_per_guest": {"r²SCAN": 0.95, "PBEsol": 1.47, "RPBE": 0.89}, "at_this_coverage": {"r²SCAN": {"J_m2": 0.14, "percent_of_the_clean_work": 2.5}}, "agreement": "The methods agree on the sign. In r²SCAN, PBEsol and RPBE it raises the work of this parting, which isn't the easiest. They span 0.58 eV, or 39% of the largest."}, "notes_on_the_results": {"doubts": ["In r²SCAN, on the faces, the cell without the guest is magnetic, which may be an artefact."]}}, "structure": {"about": "The lowest form at the interface, relaxed in r²SCAN, in Å, from the guest outwards. The interface is normal to z.", "cell": [[0.0, 7.718, 0.0], [-13.643, 0.0, 0.0], [-0.869, -1.413, 24.556]], "atoms": "Re 0.00 0.00 0.00; Mo -0.90 -1.22 -2.18; Mo -2.68 0.01 0.09; Mo 0.91 -2.53 0.01; Mo -0.88 2.55 0.04; Mo 2.73 0.07 0.05; Mo 0.93 1.35 -2.19; Ta 1.30 0.43 2.43; Ta -0.63 -1.71 2.42; Ta -1.60 1.03 2.42; Mo 1.83 -1.21 -2.20; Mo -1.80 1.35 -2.16; Mo -1.78 -2.58 0.07; Mo 1.82 2.62 0.04; N -0.31 -0.13 3.91; Ta 0.33 3.24 2.44; Ta 2.29 -2.39 2.45; Mo -3.62 -1.20 -2.13; Mo 0.00 0.08 -4.40; Mo 3.65 -2.47 0.04; Mo -3.60 2.63 0.10; Mo 3.65 1.39 -2.20; Ta -3.55 -1.28 2.43; Mo 0.01 3.92 -2.18; N 1.63 2.04 3.91; N 2.61 -0.74 3.91; Ta 3.26 2.50 2.44; N -1.28 2.62 3.91; Ta 4.25 -0.32 2.44; N 0.66 -2.90 3.92; N -3.21 0.37 3.91; N -2.24 -2.36 3.91; Mo 0.91 -2.48 -4.41; Mo -4.51 -2.47 0.10; Mo -2.72 0.08 -4.38; Mo -4.52 1.38 -2.13; Mo 2.74 0.09 -4.40; Mo 4.56 -1.18 -2.18; Mo -0.90 2.65 -4.40; Mo -2.71 3.93 -2.14; Mo 2.74 3.95 -2.21; Ta -4.51 1.41 2.43; Mo 4.57 2.72 0.01; Ta -2.58 -3.97 2.43; Mo -1.81 -2.50 -4.40; Mo -5.44 0.15 0.10; Mo 1.83 2.66 -4.41; Mo 5.48 0.19 0.03; Ta 1.32 0.37 5.32; Ta -1.60 0.93 5.32; Ta -0.63 -1.82 5.32; N 4.57 1.39 3.88; Ta 0.34 3.14 5.33; Mo 3.66 -2.48 -4.40; Mo -3.62 2.66 -4.38; Ta 2.29 -2.40 5.32; N 3.59 -3.54 3.90; N -4.19 3.09 3.91; Ta -3.55 -1.30 5.32; Ta 5.24 -3.11 2.43; N -5.16 -1.90 3.90; Ta 3.27 2.54 5.32; Mo -4.53 -2.48 -4.38; N -0.30 -0.17 6.77; Mo -6.34 -1.18 -2.14; Mo 6.38 -2.37 0.06; Ta 4.25 -0.23 5.32; Mo -0.90 -1.21 -6.64; Mo 0.92 1.37 -6.63; Mo 4.58 2.66 -4.40; Mo 6.40 1.40 -2.15; N 5.55 -1.38 3.88; Mo -6.35 2.76 0.09; Ta 6.22 1.84 2.42; Ta -6.44 -0.90 2.42; Mo 1.83 -1.20 -6.62; Mo -5.43 0.09 -4.38; Ta -5.48 -3.61 2.43; Mo -1.81 1.37 -6.64; Mo 5.49 0.10 -4.39; Mo -5.43 3.96 -2.13; Mo 5.48 3.97 -2.16; Ta -4.52 1.44 5.32; Ta -2.58 -4.04 5.32; N 1.64 2.02 6.76; N 2.62 -0.74 6.76; N -6.14 0.84 3.89; N -1.28 2.58 6.77; N 0.67 -2.93 6.77; N -3.22 0.35 6.77; N -2.25 -2.39 6.77; Mo -3.62 -1.19 -6.64; Mo 3.66 1.38 -6.62; Mo 0.01 3.94 -6.64; Ta 5.22 -3.00 5.32; Mo 4.57 -1.20 -6.62; Mo 6.39 -2.47 -4.38; Mo -4.52 1.38 -6.64; Mo -6.34 2.67 -4.38; Mo 2.74 3.95 -6.62; Mo -2.72 3.95 -6.64; N 4.57 1.43 6.76; Ta 1.32 0.38 8.21; Ta 6.19 1.96 5.32; N 6.53 3.58 3.88; Ta -1.60 0.93 8.21; Ta -6.47 -0.80 5.32; N 3.60 -3.52 6.76; Ta -0.63 -1.82 8.21; Ta -5.50 -3.54 5.32; N -4.20 3.09 6.77; N -5.17 -1.88 6.77; Ta 0.34 3.14 8.21; Ta 2.29 -2.39 8.20; N 5.55 -1.34 6.77; Mo 0.01 0.06 -8.86; Ta -3.55 -1.31 8.21; N -6.15 0.86 6.77; Ta 3.27 2.55 8.21; Mo -6.34 -1.19 -6.62; Mo 0.92 -2.51 -8.85; Ta 4.24 -0.22 8.21; Mo 2.76 0.07 -8.83; Mo -2.71 0.09 -8.89; Mo -0.90 2.64 -8.88; Mo 6.40 1.38 -6.62; Mo 1.84 2.64 -8.84; Mo -1.80 -2.49 -8.89; Mo -5.43 3.96 -6.63; Mo 5.49 3.95 -6.62; Ta -4.53 1.43 8.21; Ta -2.58 -4.05 8.21; N -0.31 -0.14 9.62; Mo 3.66 -2.49 -8.81; Mo -3.61 2.67 -8.89; N 1.63 2.06 9.62; N 2.61 -0.72 9.62; N -1.27 2.61 9.62; N 0.66 -2.89 9.62; N -3.22 0.35 9.63; N -2.24 -2.38 9.63; Ta 5.22 -2.99 8.21; N 6.52 -4.10 6.77; Mo -4.52 -2.47 -8.88; Mo 4.57 2.67 -8.81; Mo 5.48 0.10 -8.83; Mo -5.43 0.11 -8.87; Ta 6.19 1.96 8.21; Ta -6.47 -0.80 8.22; Ta -5.50 -3.55 8.21; N 4.56 1.41 9.64; N 3.58 -3.51 9.63; N -4.19 3.07 9.63; N -5.16 -1.91 9.64; Mo 0.93 1.27 -11.05; Ta 1.31 0.46 11.09; Mo 6.39 -2.46 -8.84; N 5.55 -1.37 9.65; Mo -6.34 2.68 -8.86; Mo -0.87 -1.29 -11.11; Mo 1.83 -1.28 -11.02; Ta -0.64 -1.72 11.11; Ta -1.61 1.00 11.11; Mo -1.78 1.33 -11.13; N -6.14 0.83 9.65; Ta 2.29 -2.34 11.08; Mo 0.04 3.84 -11.08; Ta -3.54 -1.32 11.11; Mo 3.65 1.35 -11.07; Mo -3.61 -1.15 -11.13; Ta 3.26 2.55 11.09; Ta 4.24 -0.27 11.09; Ta 0.34 -4.47 11.10; Mo 2.73 3.90 -11.04; Mo 4.56 -1.21 -11.08; Ta -4.50 1.37 11.11; Ta -2.58 -4.02 11.11; Mo -4.53 1.46 -11.12; Mo -2.69 3.95 -11.13; Ta 5.23 -3.09 11.10; N -7.12 -4.14 9.65; Mo -6.34 -1.09 -11.06; Mo 6.40 1.45 -11.04; Ta 6.22 1.84 11.11; Ta -6.45 -0.91 11.11; Ta -5.47 -3.64 11.11; Mo 5.48 3.97 -11.05; Mo -5.44 4.06 -11.10"}, "run_times": ["relaxations with the learned potential PET-MAD, which propose the guest's sites, 3 runs (128 to 188 atoms): 66 to 198 s each on 16 vCPUs (AMD EPYC, Intel Xeon).", "r²SCAN relaxation, 4 runs (128 to 129 atoms): 151 to 1,333 s each on 8 vCPUs (AMD EPYC, Intel Xeon).", "r²SCAN single point, with a search for lower electronic states, in the DFT code, 3 runs (128 to 188 atoms): 35 to 348 s each on one H200.", "PBEsol stresses of the perfect crystal, for its lattice, in the DFT code (1 atoms): 5 s on 16 vCPUs (AMD EPYC).", "PBEsol single point, with a search for lower electronic states, in the DFT code, 3 runs (128 to 188 atoms): 33 to 40 s each on one H200.", "PBEsol single point, with a search for lower electronic states, in the DFT code (128 atoms): 269 s on 16 vCPUs (AMD EPYC).", "RPBE stresses of the perfect crystal, for its lattice, in the DFT code (1 atoms): 4 s on 16 vCPUs (AMD EPYC).", "RPBE single point, with a search for lower electronic states, in the DFT code, 3 runs (128 to 188 atoms): 18 to 45 s each on one H200.", "RPBE single point, with a search for lower electronic states, in the DFT code (128 atoms): 164 s on 16 vCPUs (AMD EPYC).", "r²SCAN relaxation, 9 runs (188 atoms): 272 to 1,927 s each on 16 vCPUs (AMD EPYC, Intel Xeon).", "r²SCAN relaxation, 8 runs (188 to 189 atoms): 15 to 35 s each on one H100.", "r²SCAN single point, with a search for lower electronic states, in the DFT code (188 atoms): 1,672 s on 16 vCPUs (AMD EPYC).", "r²SCAN single point, with a search for lower electronic states, in the DFT code, 11 runs (188 to 189 atoms): 59 to 164 s each on one H100.", "PBEsol single point, with a search for lower electronic states, in the DFT code, 3 runs (188 to 189 atoms): 30 to 59 s each on one H100.", "RPBE single point, with a search for lower electronic states, in the DFT code, 3 runs (188 to 189 atoms): 30 to 77 s each on one H100."]}